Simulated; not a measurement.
{"formula": "LiFeBO3", "space_group": "P1", "property": "a calculation that gave no result", "of": {"calculation": "magnetocrystalline anisotropy", "settings": {"functional": "r2SCAN", "self-consistent": false}}, "method": {"name": "magnetocrystalline anisotropy, for the crystal as relaxed in r²SCAN+U (U = 2.5 eV on Fe)", "program": "dft"}, "notes": ["The remaining notes are on the crystal's structure and ground state.", "In our tests on oxides, the gap in r²SCAN with a U missed measured ones by 0.5 eV on average, and was about as often too wide as too narrow.", "r²SCAN+U can choose the wrong magnetic order, or give one to a crystal that really has none.", "With a U, an order of the d orbitals can distort a crystal far more than it really does."], "caution": "The crystal's structure or ground state is in some doubt; see the notes after the results.", "structure": {"cell": {"a": 3.123, "b": 8.057, "c": 8.065, "alpha": 60.19, "beta": 89.07, "gamma": 89.14}, "sites": [["Li", "1a", 0, 0, 0], ["Li", "1a", 0.0043, 0.2523, 0.4308], ["Li", "1a", 0.9684, 0.5698, 0.6852], ["Fe", "1a", 0.469, 0.2892, 0.0722], ["Fe", "1a", 0.4891, 0.6408, 0.3243], ["Fe", "1a", 0.5194, 0.8922, 0.7206], ["B", "1a", 0.0031, 0.6078, 0.039], ["B", "1a", 0.4906, 0.2744, 0.7048], ["B", "1a", 0.9772, 0.9408, 0.3708], ["O", "1a", 0.0123, 0.1367, 0.2645], ["O", "1a", 0.0447, 0.5212, 0.2348], ["O", "1a", 0.0578, 0.803, 0.9269], ["O", "1a", 0.4714, 0.4716, 0.6171], ["O", "1a", 0.4965, 0.1858, 0.5957], ["O", "1a", 0.5016, 0.1658, 0.9018], ["O", "1a", 0.9073, 0.5, 0.9546], ["O", "1a", 0.9422, 0.8353, 0.28], ["O", "1a", 0.9804, 0.8509, 0.567]], "relaxed_in": "r²SCAN+U (U = 2.5 eV on Fe)", "starting_structure": "a calculated one from the Materials Project"}, "ground_state": {"method": "r²SCAN+U", "program": "dft", "energy_above_hull_meV_per_atom": 6, "magnetic_order": "ferrimagnetic", "kind_of_order_is_decided_in_this_method": false}, "notes_on_the_results": {"notes": ["The anisotropy is not settled, since the spins' response to spin–orbit coupling comes out unstable. An unstable response may be the method's fault, or the calculated collinear order may be no minimum.", "The remaining notes are on the crystal's structure and ground state.", "The crystal's relaxation began in space group P-6 with 18 atoms in the primitive cell, and didn't keep that symmetry.", "Another structure of this formula, one from the Materials Project in space group Cc, lies 5 meV per atom below the crystal.", "The lowest calculated mixture of competing phases rests on the fitted energy of Fe, with which that metal's compounds are usually off by 0.1 eV for each of its atoms, and seldom by over 0.3. Alloys and other metal-rich compounds of Fe are left out in r²SCAN+U, and one of them might lower the mixture.", "The magnetic order is undecided, since the lowest states are too close to rank with confidence."]}, "run_times": {"this_calculation": ["r²SCAN single point with force-theorem magnetic anisotropy, stopped by an error, 3 runs (18 atoms, 72 k-points, spin-polarised): 83 s to 2.5 min each on 16 vCPUs (Intel Xeon), summing to 6.0 min."]}}